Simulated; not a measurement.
{"formula": "La2Ag2Ti3O10", "space_group": "I4/mmm", "property": "Seebeck coefficient against doping and temperature", "of": {"carriers": "electrons"}, "method": {"name": "Boltzmann equation at a constant relaxation time, on r²SCAN's bands with spin–orbit coupling", "program": "The DFT code and BoltzTraP2 26.3.1", "known_error": "In our only tests with gaps over 1 eV in r²SCAN, on three oxides and TiCoSb, whose gaps reach 2.2 eV, it fell short of all 14 measured coefficients, typically by a third. Our checks add no k-points between the lines that a note describes, so a value can occasionally be off by several times what they show, above all where many bands cross near an edge, as in a supercell."}, "notes": ["Each mass is that of one parabolic band with as many electrons and the same conductivity or Seebeck coefficient.", "While one sign of carrier conducts, the coefficient depends on how the relaxation time changes with energy, and not on its length. The second set of values has scattering in proportion to the density of states, which in doped crystals missed measurements by more, nearly always falling short, and sometimes had the wrong sign.", "Doping only moves the Fermi level in the static crystal's bands, which is crude at 10²¹ per cm³. Phonon drag and polarons are left out, and whether the crystal can be so doped or so heated isn't calculated.", "The remaining notes are on the crystal's structure and ground state.", "r²SCAN puts Cu's and Ag's filled d levels too high, so such a compound's gap is typically 0.8 to 1.5 eV too narrow, and can close."], "caution": "Some of these results are doubtful; see the notes after them.", "structure": {"cell": {"a": 3.837, "c": 28.823}, "sites": [["Ag", "4e", 0, 0, 0.2869], ["La", "4e", 0, 0, 0.4253], ["Ti", "2a", 0, 0, 0], ["Ti", "4e", 0, 0, 0.1474], ["O", "4c", 0, 0.5, 0], ["O", "4e", 0, 0, 0.067], ["O", "4e", 0, 0, 0.2081], ["O", "8g", 0, 0.5, 0.1322]], "relaxed_in": "r²SCAN", "starting_structure": "a measured one from the Crystallography Open Database"}, "values": {"net_doping_per_cm3": [1e+18, 1e+19, 1e+20, 1e+21], "seebeck_coefficient_microvolt_per_K": {"300 K": [-470, -272, -84, -41], "600 K": [-532, -334, -141, -71], "900 K": [-581, -383, -193, -95]}, "seebeck_coefficient_with_scattering_by_density_of_states_microvolt_per_K": {"300 K": [-466, -268, -80, 2], "600 K": [-522, -323, -125, 16], "900 K": [-550, -352, -152, 4]}, "seebeck_coefficient_by_axis_microvolt_per_K": {"a": {"300 K": [-470, -272, -84, -41], "600 K": [-532, -334, -141, -71], "900 K": [-580, -383, -192, -95]}, "c": {"300 K": [null, null, -1118, -64], "600 K": [-1092, -888, -627, -85], "900 K": [-908, -706, -473, -97]}}, "conductivity_over_relaxation_time_1e18_per_ohm_m_s": {"300 K": [0.043, 0.43, 4.1, 30], "600 K": [0.041, 0.41, 3.9, 29], "900 K": [0.039, 0.39, 3.7, 29]}, "conductivity_over_relaxation_time_by_axis_1e18_per_ohm_m_s": {"a": {"300 K": [0.064, 0.64, 6.1, 45], "600 K": [0.061, 0.61, 5.9, 44], "900 K": [0.058, 0.58, 5.6, 43]}, "c": {"300 K": [null, null, 6.4e-06, 0.93], "600 K": [9e-06, 9.7e-05, 0.002, 0.67], "900 K": [6.7e-05, 0.0007, 0.01, 0.51]}}, "fermi_level_above_the_conduction_band_bottom_eV": {"300 K": [-0.09, -0.03, 0.08, 0.42], "600 K": [-0.22, -0.09, 0.06, 0.41], "900 K": [-0.36, -0.18, 0.03, 0.39]}, "conductivity_mass_in_electron_masses": {"300 K": [0.66, 0.66, 0.69, 0.94], "600 K": [0.69, 0.69, 0.71, 0.96], "900 K": [0.73, 0.73, 0.76, 0.99]}, "seebeck_mass_in_electron_masses": {"300 K": [0.84, 0.81, 0.63, 1.4], "600 K": [0.68, 0.67, 0.6, 1.2], "900 K": [0.66, 0.65, 0.65, 1.1]}, "highest_power_factor_over_relaxation_time_1e10_W_per_m_K2_s": {"300 K": 5.1, "600 K": 15, "900 K": 26}, "doping_at_that_power_factor_per_cm3": {"300 K": 1e+21, "600 K": 1e+21, "900 K": 1e+21}, "seebeck_coefficient_at_that_power_factor_microvolt_per_K": {"300 K": -42, "600 K": -71, "900 K": -95}, "with_a_coefficient_of_at_least_100_microvolt_per_K": {"highest_power_factor_over_relaxation_time_1e10_W_per_m_K2_s": {"300 K": 4.0, "600 K": 8.0, "900 K": 25}, "doping_at_that_power_factor_per_cm3": {"300 K": 3e+19, "600 K": 7e+19, "900 K": 8e+20}, "seebeck_coefficient_at_that_power_factor_microvolt_per_K": {"300 K": -168, "600 K": -165, "900 K": -100}}, "gap_of_these_bands_eV": 2.13}, "ground_state": {"method": "r²SCAN", "program": "dft", "energy_above_hull_meV_per_atom": 38, "magnetic_order": "none"}, "notes_on_the_results": {"notes": ["The bands have a gap of 2.13 eV, against a gap of 2.17 eV without spin–orbit coupling. r²SCAN puts empty f bands too low and filled ones too high, so these results would be unreliable if the narrow f bands of La lay near a band edge, which this calculation doesn't tell.", "The sums count the calculated bands' states within 1.2 eV of the band edges, with BoltzTraP2's limit on the Fermi function's argument (fd._FD_XMAX) set to 60. For the second set, our script finds the mean squared velocity at each energy in bins of 0.005 meV, on up to eight randomly shifted k-meshes.", "BoltzTraP2 interpolated the bands from 549 k-points that symmetry leaves distinct, and misses further points near the edges by about 1 meV. The crystal's lattice planes lie up to 14.4 Å apart, so each k-point near a band edge was put on a line of 16 across the zone, at right angles to those planes. As a check, the sums were repeated with lines of half as many, and with a Fourier series that is smoother from one line to the next, each time with other random shifts. That changes the given tables of Seebeck coefficients and conductivities by 2% or less, with a coefficient's size taken as at least 86 μV/K and at most 500. Any that it changes by over 5%, or doesn't give, is null, as is an axis's coefficient wherever its conductivity is. So is any mass or power factor that rests on one, or itself changes by over 10%, or whose best doping isn't settled.", "The values without an axis are for grains of all orientations side by side. It can conduct under 5% as well along c as it does at best, so the coefficient there is of little use.", "The highest power factor is sought among the dopings of 10¹⁷ to 10²¹ per cm³ that give the coefficient the carriers' own sign, and leave the Fermi level within 0.5 eV of the gap. At 600 and 900 K it is still rising at one of those limits. At 300, 600 and 900 K its coefficient is under 100 μV/K in size, so the carriers' own conduction of heat would leave a poor thermoelectric."]}, "run_times": {"this_property": ["r²SCAN+SOC single point with band energies, 5 runs (17 atoms, 49 k-points): from 20 s (bands at 30 k-points) to 2.1 min (bands at 194 k-points) on 16 vCPUs, summing to 4.2 min.", "BoltzTraP2, band interpolation and Boltzmann transport, 3 runs (17 atoms, 19 bands): from 63 s (303 irreducible k-points) to 96 s (549 irreducible k-points) on 4 vCPUs (AMD EPYC), summing to 4.0 min.", "Together these used 84 vCPU-minutes."]}}